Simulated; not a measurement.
{"formula": "La2Ni4AuAs3", "space_group": "P-4m2", "property": "electric field gradients and quadrupole couplings", "method": {"name": "r²SCAN", "program": "our DFT code", "known_error": "These runs use's own PAW data, which differ from the ground state's."}, "notes": ["The gradients are for atoms at rest. Vzz is the tensor's principal value of largest size. A coupling is the size of eQVzz/h, for the isotope's tabulated quadrupole moment Q (Stone, IAEA, INDC(NDS)-0833, 2021). A site's number counts its element's sites in the structure's order.", "Spin–orbit coupling is left out, which can move the gradients at and beside Au. In our tests it moved some heavy elements' by next to nothing, and Bi's in Bi₂Se₃ by over half."], "caution": "Some of these results are doubtful; see the notes after them.", "values": {"sites": {"La": {"Vzz_1e21_V_per_m2": 0.29, "asymmetry": 0.32, "isotope": "139La", "quadrupole_coupling_size_MHz": 1.44, "highest_NQR_line_MHz": 0.304}, "Ni1": {"Vzz_1e21_V_per_m2": 1.68, "asymmetry": 0.0, "isotope": "61Ni", "quadrupole_coupling_size_MHz": 6.58, "highest_NQR_line_MHz": 3.29}, "Ni2": {"Vzz_1e21_V_per_m2": 0.8, "asymmetry": 0.0, "isotope": "61Ni", "quadrupole_coupling_size_MHz": 3.15, "highest_NQR_line_MHz": 1.58}, "Ni3": {"Vzz_1e21_V_per_m2": -2.58, "asymmetry": 0.89, "isotope": "61Ni", "quadrupole_coupling_size_MHz": 10.1, "highest_NQR_line_MHz": 5.67}, "Au": {"Vzz_1e21_V_per_m2": 12.6, "asymmetry": 0.0, "Vzz_axis": "along c", "isotope": "197Au", "quadrupole_coupling_size_MHz": 167, "highest_NQR_line_MHz": 83.6}, "As1": {"Vzz_1e21_V_per_m2": -9.45, "asymmetry": 0.0, "isotope": "75As", "quadrupole_coupling_size_MHz": 71.0, "highest_NQR_line_MHz": 35.5}, "As2": {"Vzz_1e21_V_per_m2": -1.27, "asymmetry": 0.41, "isotope": "75As", "quadrupole_coupling_size_MHz": 9.51, "highest_NQR_line_MHz": 4.89}}}, "structure": {"cell": {"a": 4.253, "c": 9.603}, "sites": [["La", "2g", 0, 0.5, 0.2409], ["Ni", "1a", 0, 0, 0], ["Ni", "1b", 0.5, 0.5, 0], ["Ni", "2g", 0, 0.5, 0.6302], ["Au", "1c", 0.5, 0.5, 0.5], ["As", "1d", 0, 0, 0.5], ["As", "2g", 0, 0.5, 0.8748]], "relaxed_in": "r²SCAN", "starting_structure": "a calculated one from the Alexandria database"}, "ground_state": {"method": "r²SCAN", "program": "our DFT code", "energy_above_hull_meV_per_atom": 52, "magnetic_order": "none"}, "notes_on_the_results": {"notes": ["By Löwdin's projections in our DFT code, Au's d orbitals hold 9.66 electrons, and dxy + dx²−y² − (dxz + dyz)/2 − dz² is +0.01, with z along the axis of Vzz. These counts move charge from anions to cations, so they compare only between sites with like neighbours, and to about 0.03 electron. A positive imbalance makes Vzz more positive, but uneven p orbitals, which aren't counted, often outweigh it.", "The gradient at Au is less sure than the known error says. Those of linear gold(I) were 11 to 38% too small, and those of square-planar gold(III) up to 1.9 mm/s off, most of all where the measured one is near zero.", "The gradient at Ni1, Ni2 and Ni3 is less sure than the known error says. In our repeats of gradients over 0.3 × 10²¹ V/m² that passed our other checks, our DFT code's and VASP's sizes differed by over a quarter at 17 of 48 sites of Ni, against 4% of the sites of most other elements.", "At La, Ni1, Ni2, Ni3, As1 and As2, a coarser mesh of k-points may change the gradient by up to a quarter, or by 0.04 × 10²¹ V/m² where it is small.", "Where the asymmetry is near 1, Vzz's sign and axis say little."]}, "run_times": {"this_property": ["Our DFT code, r²SCAN single point with electric field gradients (10 atoms, 2,352 k-points): 3.4 min on 4 vCPUs (Intel Xeon).", "Our DFT code, r²SCAN single point with electric field gradients on a coarser k-mesh as a check (10 atoms, 1,152 k-points): 57 s on 4 vCPUs (Intel Xeon).", "Our DFT code, r²SCAN single point (10 atoms, 512 k-points): 58 s on 4 vCPUs (AMD EPYC).", "Together these used 21 vCPU-minutes."]}}